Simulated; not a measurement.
{"material": "amorphous SiO₂/largely crystalline HfO₂ with an oxide layer of 50% Na and 50% Ti", "family": "dipole layers between amorphous silica and largely crystalline hafnia", "design": {"dopant": "Ti", "codopant": "Na", "share": 50}, "added_cations_1e14_per_cm2": {"Na": 3.63, "Ti": 3.63}, "method": "Learned potentials made this structure. NEP89 quenched the two films, and PET-MAD relaxed them, and then, with every mass set to 25 u, melted the middle of the stack at 5000 K, held it at 3200 K for 4.5 ps, cooled it to 1400 K in 9 ps and then to 100 K, and relaxed it. r²SCAN at 500 eV (PAW, Γ point, dipole correction) then relaxed it for up to 12 steps, towards 0.12 eV/Å. Atoms tagged 0 stayed where the potentials put them, and those tagged 2 moved as one body. The undoped stacks' and crystalline oxides' values were calculated beforehand in the DFT code, with the same PAW files. A threshold shift is the vacuum step of a blank, which is the same stack with a layer of HfO₂, less this stack's.", "check_against_measurements": "This method missed its check: for six elements, differences between mean shifts were 0.32 V off, where 0.25 was allowed and predicting no change gives 0.44. That supports a large change's direction, and not its size. The other quantities are unchecked. No measured shift was compared for Na. Measured with Ti alone, in other stacks: about +0.25 V for 1 nm of its oxide (Maeng et al., Applied Physics Letters 96, 082905, 2010).", "limits": "There is no silicon channel, gate metal or fixed charge, and the layer was put at the interface by hand. The potentials have no explicit long-range electrostatics. PET-MAD's energies favour large dipoles more than r²SCAN's do, so it probably exaggerates differences between layers. The slab's free faces can set its gap. The melt's height is fixed by an assumed volume for each oxide, which the added thickness mostly repeats.", "note": "This is one small glass. Its step scatters from glass to glass by 0.6 to 1.2 V, depending on the layer, so only the mean of many is a prediction. A state's shares are as the DFT code divides it among the atoms, and another division would give other shares.", "zero_of_the_shifts": "The blank only adds HfO₂ to HfO₂, which should shift nothing, yet its vacuum step lies 0.26 ± 0.05 V from that of the stack with no layer, for an unknown cause. So the zero of these shifts is unsure by about that much, and those from the blank were mostly more negative than the measured ones.", "threshold_shift_of_all_cells_V": {"mean": -0.97, "standard_error": 0.075, "cells": 127, "mean_from_the_stack_with_no_layer": -0.704}, "r2SCAN": {"vacuum_step_hafnia_less_silica_eV": -1.454, "slab_gap_eV": 3.682, "highest_filled_state_shares": {"O": 0.95, "Si": 0.01, "Hf": 0.03, "Ti": 0.01, "Na": 0.0}, "lowest_empty_state_shares": {"O": 0.22, "Si": 0.0, "Hf": 0.05, "Ti": 0.73, "Na": 0.0}, "threshold_shift_V": 0.031, "largest_force_left_eV_per_angstrom": 0.104, "dopants": {"Na": {"effective_coordination_number": 4.85, "oxygen_bond_angstrom": 2.451, "share_of_its_oxygens_on_Si": 0.55, "share_of_its_oxygens_on_Hf": 0.55}, "Ti": {"effective_coordination_number": 4.31, "oxygen_bond_angstrom": 1.872, "share_of_its_oxygens_on_Si": 0.26, "share_of_its_oxygens_on_Hf": 0.63}}, "Si_O_Si_bridges": 44, "oxygens_on_one_Si": 9, "O_O_bonds": 0}, "structure_from_the_learned_potentials": {"cell_angstrom": [10.5, 10.5, 29.0], "elements": "O O Si O O O O O O Si Si O Si Si Si O O O Si O O O Si O O O Si Si O O Si O O O Si O Si O O Si O O O O O Si O Si O Si Si O O Si Si Si O O O O O Si O O O O Si Si O O O O Hf Hf O Hf O O Hf O Hf O O Hf Hf O Hf O Hf O O O O O O Hf O O O O O Hf O Hf O O Hf Hf O O Hf O O O O O O O O O Hf O O O O Hf O O Hf Hf Hf O O Hf O Hf Hf O O O O O Hf O O Ti O Na O O Ti O Na O Ti O Ti Na O Na O O", "tags": "100001000111110101000100000111101001000111011101100111001001000100101010111212121111222121222211111122111121212122212122121122121111222222221122111111111111111111", "positions_angstrom": [[5.173, 3.81, 10.316], [2.27, 1.735, 8.608], [4.449, 5.534, 6.411], [8.019, 7.15, 5.418], [8.524, 3.012, 6.643], [0.185, 5.206, 10.751], [5.318, 6.712, 5.67], [0.569, 9.319, 8.858], [6.514, 10.289, 7.908], [3.001, 0.862, 9.896], [0.724, 9.605, 11.249], [6.14, 8.571, 10.171], [8.904, 1.247, 11.437], [4.228, 3.055, 11.411], [6.81, 8.898, 8.726], [7.336, 1.128, 10.878], [5.598, 1.404, 6.045], [8.35, 8.997, 9.308], [6.651, 0.181, 6.31], [6.735, 7.722, 7.616], [9.37, 0.597, 8.062], [2.964, 2.275, 10.855], [8.494, 4.187, 7.755], [1.124, 5.967, 8.534], [9.398, 8.479, 7.109], [2.342, 7.92, 7.387], [1.857, 1.486, 7.02], [9.44, 4.176, 10.394], [4.699, 0.651, 10.237], [1.141, 6.09, 14.525], [6.981, 5.685, 11.972], [7.057, 4.287, 8.456], [2.798, 6.135, 10.623], [2.818, 5.676, 6.317], [5.484, 4.293, 8.8], [9.514, 7.701, 14.143], [4.62, 2.615, 6.543], [8.17, 0.663, 5.874], [8.886, 5.684, 7.339], [6.897, 8.725, 11.672], [2.101, 10.43, 11.034], [5.454, 5.946, 11.303], [1.88, 10.378, 6.789], [3.643, 6.769, 13.05], [9.454, 2.78, 11.215], [1.21, 6.366, 10.177], [4.791, 5.529, 8.006], [10.227, 6.619, 15.118], [5.839, 9.881, 12.251], [1.972, 9.331, 8.022], [1.638, 6.504, 7.067], [8.083, 5.046, 10.886], [4.724, 3.063, 17.484], [3.911, 5.808, 11.794], [9.27, 1.555, 6.739], [6.573, 7.714, 5.996], [0.877, 7.894, 10.805], [0.367, 1.914, 6.462], [4.869, 4.063, 5.811], [5.223, 2.073, 12.316], [4.868, 2.918, 8.145], [9.285, 6.987, 6.457], [3.149, 9.836, 9.014], [7.095, 4.913, 13.368], [9.59, 3.572, 8.783], [6.321, 9.27, 5.524], [5.804, 0.815, 11.402], [9.541, 9.507, 8.365], [3.699, 4.28, 12.358], [3.066, 2.214, 6.223], [0.52, 9.543, 12.879], [0.346, 6.641, 6.065], [4.776, 4.233, 19.393], [8.345, 4.534, 19.272], [3.211, 0.193, 19.83], [3.15, 0.712, 22.045], [6.671, 0.534, 20.007], [8.399, 9.803, 21.566], [5.123, 9.796, 19.462], [6.648, 7.398, 23.579], [1.246, 4.308, 19.486], [10.238, 5.805, 19.966], [3.161, 7.136, 16.187], [6.662, 2.127, 17.714], [10.149, 5.959, 22.056], [3.145, 4.585, 23.53], [8.402, 3.294, 23.152], [6.503, 2.145, 15.544], [4.9, 8.546, 23.15], [4.843, 5.6, 17.976], [1.4, 7.075, 21.764], [4.898, 1.83, 21.759], [4.9, 7.077, 21.761], [3.147, 9.836, 23.513], [6.579, 5.738, 19.878], [8.42, 10.129, 19.368], [5.09, 4.836, 15.189], [2.717, 3.868, 15.061], [9.894, 8.716, 18.995], [1.757, 8.097, 18.726], [10.148, 7.397, 23.579], [3.149, 5.958, 22.056], [4.601, 8.065, 18.625], [3.1, 6.744, 18.121], [5.032, 0.628, 17.976], [10.168, 0.568, 19.958], [6.648, 5.962, 22.053], [3.154, 5.808, 14.752], [10.153, 2.145, 23.572], [10.026, 3.411, 19.032], [8.399, 8.549, 23.151], [8.837, 10.199, 15.178], [8.404, 4.554, 21.573], [1.403, 1.829, 21.754], [1.395, 9.801, 21.566], [6.59, 3.204, 19.467], [6.652, 9.841, 23.522], [3.142, 5.577, 19.936], [4.905, 9.802, 21.567], [10.154, 4.587, 23.53], [1.256, 9.886, 19.437], [3.149, 2.142, 23.579], [6.976, 8.753, 18.924], [1.615, 0.523, 17.855], [4.895, 4.551, 21.573], [4.899, 3.294, 23.154], [9.436, 2.457, 15.443], [6.65, 4.588, 23.524], [4.429, 2.963, 15.487], [7.229, 5.053, 15.441], [6.455, 6.955, 18.172], [7.545, 4.001, 17.301], [8.398, 7.078, 21.762], [10.151, 0.71, 22.046], [6.649, 2.148, 23.575], [1.4, 8.545, 23.15], [6.649, 0.712, 22.047], [3.152, 7.395, 23.582], [10.149, 9.839, 23.521], [8.401, 1.829, 21.759], [1.335, 5.588, 17.964], [2.879, 3.029, 19.123], [1.402, 3.294, 23.152], [1.4, 4.55, 21.571], [10.017, 0.202, 10.803], [10.308, 7.023, 18.329], [10.487, 7.423, 16.537], [3.84, 8.761, 10.962], [8.548, 6.334, 18.255], [6.792, 6.754, 16.247], [8.268, 1.412, 14.848], [8.197, 0.879, 17.822], [1.77, 9.142, 16.087], [8.321, 9.342, 12.064], [3.287, 1.463, 17.938], [3.261, 1.422, 16.15], [9.339, 9.388, 13.592], [0.434, 3.824, 14.48], [9.225, 5.371, 15.288], [10.246, 1.812, 17.433], [8.799, 1.141, 13.062], [7.162, 7.274, 12.294]]}, "structure_after_r2SCAN": {"cell_angstrom": [10.5, 10.5, 29.0], "elements": "O O Si O O O O O O Si Si O Si Si Si O O O Si O O O Si O O O Si Si O O Si O O O Si O Si O O Si O O O O O Si O Si O Si Si O O Si Si Si O O O O O Si O O O O Si Si O O O O Hf Hf O Hf O O Hf O Hf O O Hf Hf O Hf O Hf O O O O O O Hf O O O O O Hf O Hf O O Hf Hf O O Hf O O O O O O O O O Hf O O O O Hf O O Hf Hf Hf O O Hf O Hf Hf O O O O O Hf O O Ti O Na O O Ti O Na O Ti O Ti Na O Na O O", "tags": "100001000111110101000100000111101001000111011101100111001001000100101010111212121111222121222211111122111121212122212122121122121111222222221122111111111111111111", "positions_angstrom": [[5.278, 3.625, 10.308], [2.27, 1.735, 8.608], [4.449, 5.534, 6.411], [8.019, 7.15, 5.418], [8.524, 3.012, 6.643], [0.287, 5.133, 10.744], [5.318, 6.712, 5.67], [0.569, 9.319, 8.858], [6.514, 10.289, 7.908], [2.982, 0.853, 9.898], [0.71, 9.568, 11.198], [6.104, 8.581, 10.154], [8.885, 1.232, 11.474], [4.239, 3.006, 11.378], [6.81, 8.898, 8.726], [7.307, 1.115, 10.917], [5.598, 1.404, 6.045], [8.347, 8.995, 9.298], [6.651, 0.181, 6.31], [6.735, 7.722, 7.616], [9.37, 0.597, 8.062], [2.934, 2.267, 10.871], [8.494, 4.187, 7.755], [1.124, 5.967, 8.534], [9.398, 8.479, 7.109], [2.342, 7.92, 7.387], [1.857, 1.486, 7.02], [9.5, 4.165, 10.376], [4.678, 0.655, 10.305], [1.299, 5.429, 14.038], [6.993, 5.652, 11.741], [7.057, 4.287, 8.456], [2.851, 6.186, 10.456], [2.818, 5.676, 6.317], [5.484, 4.293, 8.8], [9.694, 6.99, 13.523], [4.62, 2.615, 6.543], [8.17, 0.663, 5.874], [8.886, 5.684, 7.339], [6.829, 8.666, 11.664], [2.075, 10.423, 11.029], [5.536, 5.892, 10.874], [1.88, 10.378, 6.789], [3.863, 6.734, 12.844], [9.422, 2.776, 11.222], [1.228, 6.344, 10.149], [4.791, 5.529, 8.006], [10.38, 5.97, 14.596], [5.835, 9.849, 12.288], [1.972, 9.331, 8.022], [1.638, 6.504, 7.067], [8.198, 5.16, 10.718], [4.833, 2.547, 17.033], [4.034, 5.861, 11.521], [9.27, 1.555, 6.739], [6.573, 7.714, 5.996], [0.875, 7.86, 10.747], [0.367, 1.914, 6.462], [4.869, 4.063, 5.811], [5.135, 2.014, 12.432], [4.868, 2.918, 8.145], [9.285, 6.987, 6.457], [3.149, 9.836, 9.014], [7.04, 4.704, 13.007], [9.59, 3.572, 8.783], [6.321, 9.27, 5.524], [5.8, 0.785, 11.459], [9.541, 9.507, 8.365], [3.762, 4.359, 12.174], [3.066, 2.214, 6.223], [0.543, 9.357, 12.817], [0.346, 6.641, 6.065], [4.816, 3.764, 18.884], [8.434, 4.137, 18.79], [3.319, -0.258, 19.33], [3.256, 0.284, 21.527], [6.781, 0.153, 19.441], [8.506, 9.376, 21.049], [5.226, 9.329, 18.964], [6.754, 6.971, 23.062], [1.338, 3.886, 18.984], [10.364, 5.421, 19.449], [3.241, 6.62, 15.686], [6.711, 1.648, 17.39], [10.255, 5.532, 21.539], [3.252, 4.158, 23.012], [8.509, 2.867, 22.635], [6.711, 1.665, 15.247], [5.007, 8.119, 22.633], [4.951, 5.141, 17.496], [1.507, 6.648, 21.246], [5.004, 1.402, 21.242], [5.006, 6.65, 21.244], [3.253, 9.408, 22.995], [6.713, 5.357, 19.396], [8.528, 9.67, 18.826], [5.22, 4.299, 14.839], [2.928, 3.281, 14.503], [9.991, 8.308, 18.382], [1.828, 7.599, 18.249], [10.254, 6.97, 23.061], [3.256, 5.531, 21.539], [4.692, 7.631, 18.086], [3.195, 6.291, 17.603], [5.14, 0.112, 17.461], [10.278, 0.117, 19.425], [6.755, 5.534, 21.536], [3.323, 5.262, 14.267], [10.259, 1.717, 23.055], [10.1, 2.987, 18.666], [8.506, 8.122, 22.634], [8.963, 9.527, 14.909], [8.511, 4.126, 21.056], [1.51, 1.402, 21.237], [1.501, 9.373, 21.048], [6.653, 2.806, 19.067], [6.758, 9.414, 23.005], [3.228, 5.128, 19.428], [5.011, 9.374, 21.049], [10.26, 4.16, 23.013], [1.367, 9.403, 18.916], [3.256, 1.714, 23.062], [7.064, 8.301, 18.5], [1.762, -0.009, 17.323], [5.001, 4.124, 21.056], [5.005, 2.867, 22.637], [9.806, 1.831, 15.353], [6.756, 4.16, 23.007], [4.634, 2.394, 14.914], [7.32, 4.62, 15.054], [6.543, 6.524, 17.697], [7.632, 3.563, 16.914], [8.504, 6.651, 21.244], [10.258, 0.282, 21.529], [6.756, 1.72, 23.058], [1.506, 8.117, 22.633], [6.756, 0.285, 21.53], [3.258, 6.968, 23.065], [10.255, 9.412, 23.004], [8.507, 1.402, 21.242], [1.434, 5.118, 17.436], [2.935, 2.578, 18.604], [1.508, 2.866, 22.635], [1.506, 4.122, 21.054], [9.997, 0.184, 10.822], [10.429, 6.576, 17.777], [10.604, 6.881, 15.96], [3.791, 8.782, 11.018], [8.657, 5.914, 17.746], [6.907, 6.344, 15.773], [8.512, 0.872, 14.89], [8.29, 0.389, 17.232], [1.914, 8.757, 15.387], [8.316, 9.164, 11.949], [3.416, 0.976, 17.406], [3.446, 0.889, 15.632], [9.403, 8.749, 13.381], [0.627, 3.111, 14.075], [9.342, 4.758, 14.818], [10.431, 1.305, 17.316], [8.743, 1.065, 13.06], [6.943, 7.197, 12.304]]}, "run_times": ["melt and quench of 2 cells with the learned potential PET-MAD, 64 runs (162 atoms): 1,758 to 5,861 s each on 4 vCPUs (AMD EPYC, Intel Xeon).", "r²SCAN relaxation, 127 runs (162 atoms): 90 to 885 s each on 16 vCPUs (AMD EPYC, Intel Xeon).", "HSE06 single point, 4 runs (162 atoms): 445 to 780 s each on 16 vCPUs (AMD EPYC, Intel Xeon)."]}